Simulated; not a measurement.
{"formula": "Al3BC3", "space_group": "P6_3cm", "property": "point defect", "of": {"defect": "C on Al's site", "site": ["Al", "4b", "1/3", "2/3", 0.0288]}, "method": {"name": "HSE06 supercell at one k-point, with the atoms held where r²SCAN left them after a search in PBEsol, and corrected for its size", "program": "VASP 6.6.1, with our DFT code for the band gap and the permittivities, and pydefect 0.10.1 for the correction"}, "notes": ["Only the nearest neighbours are listed, so longer bonds may be left out.", "The remaining notes are on the crystal's structure and ground state.", "The gap in r²SCAN is typically 20 to 30% too narrow, by our tests."], "caution": "Some of these results are doubtful; see the notes after them.", "structure": {"cell": {"a": 5.901, "c": 15.854}, "sites": [["Al", "2a", 0, 0, 0], ["Al", "4b", "1/3", "2/3", 0.0288], ["Al", "6c", 0.3201, 0, 0.1442], ["Al", "6c", 0.3474, 0, 0.8894], ["B", "2a", 0, 0, 0.2767], ["B", "4b", "1/3", "2/3", 0.2608], ["C", "2a", 0, 0, 0.186], ["C", "2a", 0, 0, 0.3665], ["C", "4b", "1/3", "2/3", 0.1702], ["C", "4b", "1/3", "2/3", 0.3512], ["C", "6c", 0.3331, 0, 0.0169]], "relaxed_in": "r²SCAN", "starting_structure": "a calculated one from the Alexandria database"}, "values": {"host_band_gap_eV": 2.58, "stable_charges": [1, 0], "transition_levels": [{"charges": "+1/0", "above_valence_band_eV": 1.75, "below_conduction_band_eV": 0.82}]}, "ground_state": {"method": "r²SCAN", "program": "our DFT code", "energy_above_hull_meV_per_atom": 0, "magnetic_order": "none"}, "notes_on_the_results": {"notes": ["Charges from +1 to −1 were calculated, in a supercell of 126 atoms whose images lie 10.2 Å apart. There, at one mean-value k-point, away from Γ, VASP relaxed twelve defect structures with PBEsol, and then, with r²SCAN, the best at each charge that the defect held. A relaxation stops, often at its first step in the second functional, once it is predicted to gain under 4 meV more in the first or 8 meV in the second, and that gain is counted. One that runs out of steps may have up to 50 meV left. The size correction (after Kumagai and Oba) uses a static permittivity of 8.8 to 16.7 by axis. Of three sites it is on the one that is lowest at a charge of +1, by 0.86 and 0.89 eV in PBEsol. Its other charges were started only there, and on another site its levels may differ. Of the four sites that Al has, only three were calculated.", "VASP then ran HSE06 on three of the defect's structures and on the perfect cell, with the atoms held. Those are the states that were stable in r²SCAN or might become so, and the hybrid hasn't tested any other charge. The valence-band top is the perfect cell's highest level, moved by r²SCAN's step from its k-point to the true top, and the gap of 2.6 eV is HSE06's by our DFT code.", "As the Fermi level rises through the gap, the defect's charge goes from +1 to 0. (+1/0) lies 1.75 eV above the valence-band top and 0.82 eV below the conduction-band bottom. No negative state was found to be stable in the gap (though the crossing (0/−1) lies only 0.21 eV inside the conduction band).", "Counting from the valence-band top, the study from r²SCAN's energies, in the same gap, has (+1/0) at 1.70 eV.", "At a charge of +1, it has 3 C at 1.55 Å, where Al had 4 C at 1.98 to 2.24 Å (of which 1 C is now 2.75 Å away). At a charge of 0, with one unpaired electron and 62% of the atoms' spin on one C, it has 3 C at 1.60 Å, where Al had 4 C at 1.98 to 2.24 Å (of which 1 C is now 2.75 Å away).", "HSE06 often makes so wide a gap too narrow, by a few tenths of an eV or, in the widest, by over 2 eV, so levels may lie further from one edge or both than is given, and one just inside the true gap may be missed."], "on_the_method": {"known_error": "This sort of defect wasn't checked systematically, but donors' levels deeper than 0.1 eV were 0.3 eV from measured ones on average, and anion vacancies' 0.5 eV."}}, "run_times": {"this_property": ["Our DFT code, r²SCAN single point (42 atoms, 32 k-points): 20 s on 4 vCPUs (Intel Xeon).", "Our DFT code, HSE06 single point with band energies (42 atoms, 32 k-points, bands at 1 k-point): 2.8 min on 16 vCPUs (Intel Xeon).", "Our DFT code, r²SCAN single point with band energies (42 atoms, 50 k-points, bands at 4 k-points): 18 s on 16 vCPUs (Intel Xeon).", "Our DFT code, r²SCAN DFPT Γ-point phonons, permittivity and Born charges with their ground state (42 atoms, 50 k-points, further k-points of its own for the field's response): 4.0 min on 16 vCPUs (Intel Xeon).", "pydefect, finite-size charge corrections, 14 runs: 2 to 6 s each on 4 vCPUs (AMD EPYC), summing to 56 s.", "Its runs, timed or not, include those on the perfect crystal, and the semilocal search for the defect's structures."]}}